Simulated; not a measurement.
{"formula": "Mg2TcO4", "space_group": "Imm2", "property": "effective masses", "method": {"name": "r²SCAN without spin–orbit coupling or phonons, as the bare bands' conductivity masses, averaged over each edge's carriers at 300 K", "program": "The DFT code and BoltzTraP2 26.3.1"}, "notes": ["A carrier's mass is the harmonic mean over directions.", "The distance to the next band is the least at one k-point, among the states within 0.1 eV of the edge.", "The masses are averaged over magnetic domains.", "The moments are held in their order, which a real crystal may have lost at 300 K. Another order, even of nearly the same energy, can halve or double a heavy mass.", "The remaining notes are on the crystal's structure and ground state.", "r²SCAN can choose the wrong magnetic order, or give one to a crystal that really has none."], "caution": "Some of these results are doubtful; see the notes after them.", "values": {"electron_mass_mₑ": 4.5, "electron_masses_by_direction_mₑ": {"along c": 3.2, "along a": 5.3, "along b": 6.2}, "electron_density_of_states_mass_mₑ": 5.6, "effective_density_of_conduction_states_at_300_K_per_cm3": 3.3e+20, "distance_to_the_next_conduction_band_of_its_spin_eV": 0.03, "hole_mass_mₑ": 4.2, "hole_masses_by_direction_mₑ": {"along c": 2.4, "along b": 6.7, "along a": 7.2}, "hole_density_of_states_mass_mₑ": 4.8, "effective_density_of_valence_states_at_300_K_per_cm3": 2.7e+20, "distance_to_the_next_valence_band_of_its_spin_eV": 0.24}, "structure": {"cell": {"a": 5.771, "b": 6.042, "c": 8.735}, "sites": [["Mg", "2a", 0, 0, 0], ["Mg", "2b", 0, 0.5, 0.2304], ["Mg", "4d", 0, 0.2446, 0.6015], ["Tc", "4c", 0.2741, 0, 0.3567], ["O", "4c", 0.244, 0, 0.5845], ["O", "4c", 0.2707, 0, 0.1286], ["O", "4d", 0, 0.223, 0.3617], ["O", "4d", 0, 0.2449, 0.8476]], "relaxed_in": "r²SCAN", "starting_structure": "a calculated one from the Materials Project"}, "ground_state": {"method": "r²SCAN", "program": "dft", "energy_above_hull_meV_per_atom": 0, "magnetic_order": "antiferromagnetic"}, "notes_on_the_results": {"notes": ["The gap of these bands, 1.73 eV, is well under HSE06's, 3.14, so their edges may be other states than the real ones, or have other shapes.", "The magnetic cell is twice as large as the crystal's primitive cell. That folds the bands, so the next band can be the same one, brought from another wavevector.", "The remaining notes are on the crystal's structure and ground state.", "The crystal's relaxation began in space group Imma with 14 atoms in the primitive cell, and didn't keep that symmetry.", "Without a U, the gap in r²SCAN of a compound with moments on an open d shell can be several times too narrow."], "on_the_method": {"known_error": "We have no test on magnets or on bands as narrow as its electrons' and holes', whose masses depend strongly on the functional, and whose real carriers often hop as small polarons."}}, "run_times": {"this_property": ["r²SCAN single point with band energies, 5 runs (28 atoms, 180 k-points, spin-polarised): from 60 s (bands at 53 k-points) to 4.0 min (bands at 320 k-points) on 16 vCPUs (Intel Xeon), summing to 13 min.", "BoltzTraP2, band interpolation and Boltzmann transport (28 atoms, 20 bands, 364 irreducible k-points): 8 s on 4 vCPUs (AMD EPYC).", "Together these used 3.6 vCPU-hours."]}}